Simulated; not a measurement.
{"formula": "YNiB4", "space_group": "I4/mmm", "property": "electron–phonon coupling and superconductivity", "method": {"name": "Harmonic phonons and their coupling to the electrons by linear response in r²SCAN, without spin–orbit coupling, and then the isotropic Eliashberg equations, with an assumed μ* of 0.13, the conventional value (arXiv:cond-mat/9604124), which we take at the phonons' root mean square energy", "program": "dft", "known_error": "In our tests on 39 superconductors it gave 0.3 to 5.5 times the measured transition temperature, and typically 1.3 times, on 20 its λ was typically 1.5 times the value inferred from experiment, and a few metals that hardly superconduct, or don't, got transitions of up to 12 K."}, "notes": ["The mesh of phonons stands for a supercell 14 Å wide. The electrons' smearing of 0.4 eV, with which the phonons were calculated, can hide a weak charge-density wave. For the sums over the Fermi surface, the phonons and their coupling were interpolated onto a much denser mesh.", "A transition temperature of zero means that none was found down to 0.1 K."], "values": {"electron_phonon_coupling_lambda": 0.27, "lambda_by_the_element_that_moves": {"Y": 0.06, "Ni": 0.06, "B": 0.15}, "three_lowest_branches_share_of_lambda_percent": 4, "most_strongly_coupled_share_of_the_zone_that_gives_half_of_lambda_percent": 47, "superconducting_temperature_K": 0.0, "superconducting_temperature_at_other_mu_star_K": {"0.10": 0, "0.16": 0}, "superconducting_temperature_anisotropic_K": 0.0, "sommerfeld_coefficient_with_phonon_enhancement_mJ_per_K2_per_mol_of_formula_units": 4.9, "states_of_both_spins_at_fermi_level_per_eV_per_atom": 0.27, "plasma_energy_eV": 2.8, "root_mean_square_fermi_speed_1e6_m_per_s": 0.33, "coupling_weighted_logarithmic_mean_phonon_energy_meV": 41, "coupling_weighted_root_mean_square_phonon_energy_meV": 58, "lambda_times_mean_square_phonon_energy_meV2": 900, "phonon_energy_below_which_half_of_lambda_lies_meV": 46, "highest_phonon_energy_meV": 140}, "structure": {"cell": {"a": 7.511, "c": 8.508}, "sites": [["Y", "4d", 0, 0.5, 0.25], ["Y", "4e", 0, 0, 0.2962], ["Ni", "8i", 0.2274, 0, 0], ["B", "16l", 0.2237, 0.3881, 0], ["B", "16m", 0.233, 0.233, 0.1524]], "relaxed_in": "r²SCAN", "starting_structure": "a calculated one from the Materials Project"}, "ground_state": {"method": "r²SCAN", "program": "dft", "energy_above_hull_meV_per_atom": 0, "magnetic_order": "none"}, "notes_on_the_results": {"notes": ["With an eighth of the points on the mesh for the Fermi surface, λ comes out within 1%. The density of states on the mesh for the Fermi surface is 5% below the converged one, so λ is probably about as much too low. The figure that is given for the states at the Fermi level is the converged one, and not the mesh's. The phonons' own mesh wasn't refined."]}, "run_times": {"this_property": ["r²SCAN single point (24 atoms, 45 k-points): 19 s on 4 vCPUs (Intel Xeon).", "r²SCAN single point (24 atoms, 384 k-points): 10 s on 16 vCPUs (Intel Xeon).", "r²SCAN relaxation (24 atoms, 192 k-points, 2 steps): 9 s on 16 vCPUs (Intel Xeon).", "r²SCAN DFPT electron–phonon coupling with its ground state, Boltzmann resistivity and Eliashberg equations (24 atoms, 4×4×4 k-mesh, 2×2×2 q-mesh, 12×12×12 fine k- and q-mesh): 60 min on 60 vCPUs (Intel Xeon).", "Together these used 60 vCPU-hours."]}}